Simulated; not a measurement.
{"material": "TiNi on GaP(110)", "family": "metallic compounds on III–V and II–VI semiconductors", "design": {"semiconductor": "GaP", "face": "(110)", "contact": "TiNi"}, "name": "TiNi on GaP(110)", "semiconductor": "GaP", "semiconductor_face": "(110)", "contact": "TiNi", "contact_structure": "relaxed from COD 9010010", "contact_space_group": "P2_1/m", "spin": "none, so any magnetic order is left out", "terminating_element": null, "segregated_element": null, "method": "Periodic cells of alternating semiconductor and contact, each with two interfaces and its own orientation of the contact, which takes the strain. The learned potential PET-MAD chose each cell's endings and arrangement. Our DFT code then relaxed all but the semiconductor's middle in r²SCAN (PAW, 480 eV). A barrier joins r²SCAN's Fermi level to the bulk's HSE06 band edges through the electrostatic potential in that middle, with spin–orbit coupling in the valence edge. It and the interface energy are means of the cell's two interfaces. The interface energy is against the bulk semiconductor and the strained contact, whose strain energy is the learned potential's, at the chemical potentials given, which are in the middle of any range that is left free, and against the pure element for any added atoms. That with no reservoir has each cell at the potentials that favour it least, of those that the two crystals allow. A relaxation has settled once its forces are under 0.12 eV/Å and the next step promises under 0.03 eV, or once they are under 0.35 eV/Å and two steps have gained under 0.03 eV.", "check_against_measurements": {"summary": "This method failed its comparison with measurements on such contacts. Against 47 published barriers of cleanly laid contacts on III–V crystals, nearly all pure metals and two on an antimony-covered face, it was 0.30 eV off (root mean square), and 0.19 eV too low on average. The difference between two contacts on one crystal was 0.22 eV off, which is worse than the 0.17 eV of predicting none, though the difference between two semiconductors under one metal did beat that. These compounds, the ordered alloys and interface energies are unchecked. So these values are this method's, and aren't known to be a real contact's.", "properties": {}}, "notes": ["every interface is clean and at 0 K; the search lets the outer 3 to 4 Å of each crystal mix, which for a reactive metal can take up most or all of the contact, as that may be only 11 Å thick", "the search is short and can miss the lowest arrangement, and the barriers have no image lowering or band bending", "the k-mesh is shifted to leave out the zone's centre, so states at a band's very edge aren't sampled; a negative barrier means that the Fermi level lies in the band, and its size is rough", "VASP supplied the band edges' small steps from the k-mesh to the true extrema, and the spin–orbit shift"], "caution": "Some of these results are doubtful; see the notes after them.", "electron_barrier_eV": 1.11, "hole_barrier_eV": 1.13, "hse06_band_gap_eV": 2.23, "interface_energy_J_per_m2": -0.07, "interface_energy_with_no_reservoir_J_per_m2": 0.35, "values_are": "means over the cells", "cells_without_a_result": 0, "barrier_standard_error_eV": 0.08, "barrier_standard_error_is": "from the difference between a cell's two interfaces", "chemical_potentials_against_the_elements_eV": {"Ga": -0.53, "P": -0.53, "Ti": -0.41, "Ni": -0.41}, "cells": [{"contact_face": "(010)", "contact_strains_percent": [0.4, -4.0], "area_angstrom2": 105.0, "formula": "Ga65Ni62P70Ti64", "electron_barrier_eV": 1.24, "hole_barrier_eV": 1.0, "interface_energy_J_per_m2": -0.12, "rough_electron_barriers_at_the_semiconductors_upper_and_lower_faces_from_the_field_in_its_middle_eV": [1.32, 1.16], "k_mesh": [4, 2, 1], "largest_force_eV_per_angstrom": 0.085, "relaxation_settled": true, "thickest_mixed_layer_angstrom": 5.0, "contact_atoms": 126, "contact_atoms_over_3.6_angstrom_from_the_semiconductors": 59, "structure_from_the_learned_potential": {"lattice_angstrom": [[-7.707, 5.45, 0.0], [-3.854, -10.9, 0.0], [-3.909, -4.282, 41.077]], "species": ["Ti", "Ni", "Ni", "Ti", "Ti", "Ti", "Ti", "Ni", "Ni", "Ti", "Ti", "Ni", "Ni", "Ni", "Ti", "Ni", "P", "P", "P", "P", "P", "Ti", "Ti", "Ti", "Ni", "Ga", "Ti", "Ti", "Ti", "Ni", "P", "Ni", "Ni", "Ni", "Ni", "Ga", "P", "P", "P", "Ga", "P", "P", "Ga", "Ga", "Ga", "Ga", "Ga", "Ga", "Ga", "Ga", "P", "P", "P", "P", "P", "Ga", "P", "Ga", "P", "Ga", "P", "Ga", "P", "Ga", "P", "Ga", "P", "Ga", "P", "Ga", "P", "Ga", "P", "Ga", "P", "Ga", "P", "Ga", "P", "Ga", "P", "Ga", "P", "Ga", "P", "Ga", "P", "Ga", "P", "Ga", "P", "Ga", "P", "Ga", "P", "Ga", "P", "Ga", "P", "Ga", "P", "Ga", "P", "Ga", "P", "Ga", "P", "Ga", "P", "Ga", "P", "Ga", "P", "Ga", "P", "Ga", "P", "Ga", "P", "Ga", "P", "Ga", "P", "Ga", "P", "P", "P", "P", "P", "P", "Ga", "Ga", "Ga", "Ga", "Ga", "Ga", "Ga", "Ga", "Ga", "Ga", "P", "P", "P", "P", "P", "P", "P", "P", "Ga", "Ga", "Ga", "Ga", "P", "Ti", "Ti", "Ti", "Ni", "Ga", "Ga", "Ga", "Ni", "Ga", "Ti", "P", "P", "P", "Ti", "Ga", "Ti", "Ti", "Ti", "Ni", "Ni", "Ti", "Ni", "Ni", "Ti", "Ni", "Ni", "P", "Ni", "Ni", "Ni", "Ti", "Ni", "Ti", "Ni", "Ti", "Ti", "Ni", "Ni", "Ti", "Ni", "P", "Ti", "Ti", "Ti", "Ni", "Ni", "Ni", "Ni", "Ni", "Ni", "Ni", "Ni", "Ti", "Ti", "Ti", "Ti", "Ti", "Ti", "Ti", "Ti", "Ti", "Ti", "Ti", "Ti", "Ti", "Ti", "Ti", "Ti", "Ni", "Ni", "Ni", "Ni", "Ni", "Ni", "Ni", "Ni", "Ni", "Ni", "Ni", "Ni", "Ni", "Ni", "Ni", "Ni", "Ti", "Ti", "Ti", "Ti", "Ti", "Ti", "Ti", "Ti", "Ti", "Ti", "Ti", "Ti", "Ti", "Ti", "Ti", "Ti", "Ni", "Ni", "Ni", "Ni", "Ni", "Ni", "Ni", "Ni"], "cartesian_positions_angstrom": [[-4.962, -5.35, -14.438], [-1.632, -2.842, -14.29], [-5.697, -0.043, -14.226], [-9.766, -5.605, -13.8], [-8.925, -2.799, -14.276], [-2.986, -0.047, -13.942], [-5.721, -8.043, -13.778], [-4.436, 2.176, -13.968], [-6.604, -3.679, -13.991], [-4.422, -2.384, -13.842], [-6.814, 2.546, -13.892], [-7.44, -6.108, -13.975], [-0.627, -0.662, -13.798], [-3.544, -9.078, -13.889], [-8.286, 0.241, -13.638], [-2.783, -6.49, -13.771], [-2.916, -4.312, -13.343], [-6.865, -1.682, -13.146], [-3.191, 1.567, -12.157], [-6.074, -6.023, -12.25], [-7.207, 4.052, -11.88], [-0.719, 0.851, -11.746], [-1.778, -2.502, -11.935], [-5.429, 0.379, -11.894], [-9.779, -5.352, -10.938], [-3.441, -7.583, -11.791], [-4.693, 3.449, -11.736], [-7.722, -4.219, -11.733], [-4.568, -4.076, -11.599], [-8.645, -1.784, -11.802], [-3.923, -1.518, -11.45], [-2.406, -5.269, -11.352], [-7.247, 1.92, -11.128], [-5.824, -7.809, -10.978], [-6.098, -2.125, -11.149], [-7.707, -0.324, -10.121], [-1.516, -3.835, -9.923], [-9.591, -3.275, -10.275], [-5.43, 1.878, -9.826], [-4.34, -5.973, -9.808], [-6.131, -4.005, -9.701], [-1.818, 1.414, -9.476], [-11.41, -5.424, -9.319], [-7.58, -6.076, -9.713], [-3.79, 0.089, -9.53], [-1.918, -2.795, -7.807], [-9.602, -2.585, -7.92], [-5.715, 2.703, -7.625], [-5.897, -2.7, -7.735], [-5.728, -8.192, -7.497], [-7.699, -1.204, -7.829], [-7.675, 4.012, -7.568], [-3.878, -1.435, -7.748], [-3.878, -6.788, -7.663], [-7.656, -6.852, -7.525], [-3.852, -0.071, -5.794], [-5.791, -4.047, -5.793], [-7.716, -5.38, -5.727], [-5.769, 1.303, -5.766], [0.055, 0.027, -5.727], [-1.932, -4.074, -5.811], [-3.866, -5.408, -5.76], [-5.774, -9.622, -5.692], [-7.729, -0.004, -5.799], [-9.624, -4.006, -5.908], [-5.781, -8.175, -3.854], [-3.854, -1.362, -3.854], [-5.781, -2.725, -3.854], [-7.708, -6.812, -3.854], [-9.634, -2.725, -3.854], [-7.708, 4.088, -3.854], [-1.927, -2.725, -3.854], [-3.854, -6.812, -3.854], [-5.781, 2.725, -3.854], [-7.708, -1.362, -3.854], [-3.854, -5.45, -1.927], [-5.781, -9.538, -1.927], [-3.854, 0.0, -1.927], [-5.781, -4.088, -1.927], [-7.708, 0.0, -1.927], [-9.634, -4.088, -1.927], [-3.854, -10.9, -1.927], [-1.927, -4.088, -1.927], [-7.708, -5.45, -1.927], [-5.781, 1.362, -1.927], [-1.927, -2.725, 0.0], [-3.854, -6.812, 0.0], [-5.781, -8.175, 0.0], [-3.854, -1.362, 0.0], [-5.781, 2.725, 0.0], [-7.708, -1.362, 0.0], [-9.634, -2.725, 0.0], [-7.708, 4.088, 0.0], [-5.781, -2.725, 0.0], [-7.708, -6.812, 0.0], [-3.854, -10.9, 1.927], [-1.927, -4.088, 1.927], [-3.854, -5.45, 1.927], [-5.781, -9.538, 1.927], [-7.708, -5.45, 1.927], [-5.781, 1.362, 1.927], [-7.708, 0.0, 1.927], [-9.634, -4.088, 1.927], [-3.854, 0.0, 1.927], [-5.781, -4.088, 1.927], [-9.634, -2.725, 3.854], [-7.708, 4.088, 3.854], [-1.927, -2.725, 3.854], [-3.854, -6.812, 3.854], [-5.781, -2.725, 3.854], [-7.708, -6.812, 3.854], [-5.781, 2.725, 3.854], [-7.708, -1.362, 3.854], [-5.781, -8.175, 3.854], [-3.854, -1.362, 3.854], [-7.682, 0.017, 5.765], [-9.654, -4.092, 5.776], [-3.86, -10.931, 5.825], [-1.908, -4.093, 5.78], [-3.853, -0.003, 5.768], [-5.8, -4.087, 5.787], [-7.729, -5.445, 5.768], [-5.767, 1.391, 5.834], [-3.864, -5.418, 5.732], [-5.787, -9.554, 5.771], [-3.898, -6.818, 7.589], [-3.835, -1.437, 7.633], [-7.679, -1.368, 7.664], [-7.733, -6.746, 7.729], [-7.719, 4.06, 7.825], [-9.646, -2.658, 7.649], [-5.844, -8.136, 7.648], [-1.914, -2.782, 7.744], [-5.772, -2.754, 7.745], [-5.766, 2.735, 7.815], [-3.968, -5.472, 9.471], [-3.776, -0.104, 9.516], [-0.066, 0.231, 9.563], [-7.672, -5.31, 9.617], [-7.667, -0.094, 9.623], [-9.634, -4.006, 9.554], [-2.043, 1.468, 9.587], [-1.938, -4.23, 9.644], [-5.717, 1.256, 9.753], [-5.739, -3.961, 9.767], [-4.164, -6.932, 11.321], [-7.596, -1.763, 11.445], [-3.723, -1.308, 11.571], [-7.686, -6.627, 11.618], [-9.869, -2.775, 11.557], [-2.268, -3.309, 11.78], [-4.958, 2.111, 11.916], [-0.268, 0.29, 12.005], [-5.854, -8.666, 11.979], [-5.475, -3.126, 12.207], [-5.917, -0.3, 12.482], [-5.68, -6.166, 12.834], [-8.608, -0.102, 12.862], [-3.478, -5.24, 12.895], [-9.923, -6.317, 12.896], [-3.58, 0.399, 13.006], [-7.232, 2.186, 13.349], [-1.52, -1.292, 13.2], [-6.856, -4.569, 13.728], [-9.983, -2.936, 13.988], [-6.291, -8.934, 14.37], [-7.408, -2.189, 14.441], [-4.58, -1.608, 14.586], [-3.957, -10.108, 14.714], [-7.591, -6.807, 14.799], [-4.413, -7.254, 14.813], [-9.027, -4.816, 14.693], [-4.83, -4.743, 14.792], [-2.196, -3.796, 14.787], [-9.746, -0.887, 14.757], [-7.401, 0.314, 14.813], [-4.992, 1.183, 15.039], [-6.482, 3.824, 15.092], [-2.583, -0.076, 15.096], [-0.983, -1.521, 15.812], [-6.924, -4.255, 15.905], [-5.962, -0.598, 16.577], [-3.344, -5.522, 16.708], [-9.51, -3.249, 16.606], [-5.048, 2.892, 16.89], [-6.606, -8.762, 16.863], [-8.196, -5.72, 17.06], [-7.291, 1.96, 16.727], [-4.744, -3.376, 16.874], [-1.141, 0.281, 17.093], [-4.146, -8.282, 17.056], [-8.644, -0.447, 16.87], [-2.168, -3.112, 17.031], [-7.142, -2.426, 17.032], [-10.466, -6.008, 17.322], [-5.69, -6.143, 17.154], [-3.496, -0.848, 17.089], [-3.586, -2.362, 18.982], [-4.58, -4.871, 18.93], [-7.408, 0.487, 18.861], [-5.677, -7.754, 19.053], [-8.462, -2.052, 18.9], [-2.668, 0.495, 19.01], [-9.438, -4.468, 18.962], [-6.598, 2.973, 18.94], [-5.895, -1.512, 19.01], [-7.013, -4.19, 18.851], [-2.122, -4.359, 19.026], [-8.056, -6.955, 19.128], [-3.168, -7.0, 18.938], [-4.991, 1.147, 18.731], [-4.159, -9.683, 19.233], [-1.179, -1.603, 18.921], [-3.686, -0.746, 20.996], [-4.699, -3.426, 20.974], [-7.564, 2.045, 21.038], [-5.675, -6.112, 20.999], [-8.476, -0.619, 20.947], [-2.757, 1.941, 21.036], [-9.502, -3.282, 21.145], [-6.52, 4.734, 20.84], [-6.012, 0.027, 20.979], [-7.052, -2.65, 20.955], [-2.209, -2.817, 21.032], [-7.988, -5.204, 20.944], [-3.222, -5.461, 20.995], [-5.149, 2.492, 20.985], [-4.177, -8.049, 21.044], [-1.276, -0.274, 21.048], [-3.604, -2.291, 23.072], [-4.608, -4.761, 23.023], [-7.417, 0.525, 23.033], [-5.704, -7.828, 23.009], [-8.422, -1.898, 23.002], [-2.697, 0.417, 23.069], [-9.554, -5.08, 22.968], [-6.56, 3.285, 23.003], [-5.933, -1.536, 22.985], [-7.084, -4.13, 22.982], [-2.129, -4.35, 23.025], [-8.004, -6.934, 22.854], [-3.287, -6.918, 23.022], [-5.017, 1.212, 23.235], [-4.155, -9.746, 22.953], [-1.212, -1.597, 23.224], [-3.622, -0.81, 25.077], [-4.718, -3.437, 25.165], [-7.448, 1.976, 25.001], [-5.776, -6.043, 24.758], [-8.589, -0.622, 25.117], [-2.782, 2.142, 25.114], [-9.472, -3.266, 24.751], [-6.724, 4.927, 25.189], [-6.108, -0.305, 25.079], [-7.044, -2.742, 25.074], [-2.26, -3.124, 25.117], [-8.089, -5.298, 25.035], [-3.298, -5.598, 25.146], [-5.072, 3.13, 25.007], [-4.154, -8.201, 25.056], [-1.308, 0.229, 25.159]]}, "structure_relaxed_in_r2scan": {"lattice_angstrom": [[-7.707, 5.45, 0.0], [-3.854, -10.9, 0.0], [-3.937, -4.336, 41.063]], "species": ["Ti", "Ni", "Ni", "Ti", "Ti", "Ti", "Ti", "Ni", "Ni", "Ti", "Ti", "Ni", "Ni", "Ni", "Ti", "Ni", "P", "P", "P", "P", "P", "Ti", "Ti", "Ti", "Ni", "Ga", "Ti", "Ti", "Ti", "Ni", "P", "Ni", "Ni", "Ni", "Ni", "Ga", "P", "P", "P", "Ga", "P", "P", "Ga", "Ga", "Ga", "Ga", "Ga", "Ga", "Ga", "Ga", "P", "P", "P", "P", "P", "Ga", "P", "Ga", "P", "Ga", "P", "Ga", "P", "Ga", "P", "Ga", "P", "Ga", "P", "Ga", "P", "Ga", "P", "Ga", "P", "Ga", "P", "Ga", "P", "Ga", "P", "Ga", "P", "Ga", "P", "Ga", "P", "Ga", "P", "Ga", "P", "Ga", "P", "Ga", "P", "Ga", "P", "Ga", "P", "Ga", "P", "Ga", "P", "Ga", "P", "Ga", "P", "Ga", "P", "Ga", "P", "Ga", "P", "Ga", "P", "Ga", "P", "Ga", "P", "Ga", "P", "Ga", "P", "Ga", "P", "P", "P", "P", "P", "P", "Ga", "Ga", "Ga", "Ga", "Ga", "Ga", "Ga", "Ga", "Ga", "Ga", "P", "P", "P", "P", "P", "P", "P", "P", "Ga", "Ga", "Ga", "Ga", "P", "Ti", "Ti", "Ti", "Ni", "Ga", "Ga", "Ga", "Ni", "Ga", "Ti", "P", "P", "P", "Ti", "Ga", "Ti", "Ti", "Ti", "Ni", "Ni", "Ti", "Ni", "Ni", "Ti", "Ni", "Ni", "P", "Ni", "Ni", "Ni", "Ti", "Ni", "Ti", "Ni", "Ti", "Ti", "Ni", "Ni", "Ti", "Ni", "P", "Ti", "Ti", "Ti", "Ni", "Ni", "Ni", "Ni", "Ni", "Ni", "Ni", "Ni", "Ti", "Ti", "Ti", "Ti", "Ti", "Ti", "Ti", "Ti", "Ti", "Ti", "Ti", "Ti", "Ti", "Ti", "Ti", "Ti", "Ni", "Ni", "Ni", "Ni", "Ni", "Ni", "Ni", "Ni", "Ni", "Ni", "Ni", "Ni", "Ni", "Ni", "Ni", "Ni", "Ti", "Ti", "Ti", "Ti", "Ti", "Ti", "Ti", "Ti", "Ti", "Ti", "Ti", "Ti", "Ti", "Ti", "Ti", "Ti", "Ni", "Ni", "Ni", "Ni", "Ni", "Ni", "Ni", "Ni"], "cartesian_positions_angstrom": [[-4.917, -5.303, -14.482], [-1.592, -2.734, -14.311], [-5.671, 0.103, -14.247], [-9.77, -5.561, -13.759], [-8.863, -2.764, -14.412], [-3.008, 0.026, -14.014], [-5.67, -8.013, -13.781], [-4.416, 2.298, -13.996], [-6.539, -3.646, -13.842], [-4.428, -2.316, -13.799], [-6.784, 2.558, -13.876], [-7.447, -6.02, -13.958], [-0.644, -0.552, -13.758], [-3.467, -8.982, -13.903], [-8.326, 0.299, -13.551], [-2.746, -6.451, -13.757], [-2.9, -4.232, -13.367], [-6.869, -1.568, -13.258], [-3.165, 1.582, -12.197], [-6.055, -6.006, -12.266], [-7.212, 4.08, -11.901], [-0.534, 0.936, -11.697], [-1.778, -2.457, -11.932], [-5.379, 0.385, -11.907], [-9.732, -5.446, -10.889], [-3.45, -7.5, -11.785], [-4.688, 3.447, -11.74], [-7.745, -4.249, -11.708], [-4.554, -4.109, -11.595], [-8.628, -1.834, -11.826], [-3.955, -1.528, -11.388], [-2.448, -5.272, -11.343], [-7.237, 1.928, -11.162], [-5.842, -7.794, -10.983], [-6.121, -2.187, -11.288], [-7.688, -0.329, -10.177], [-1.512, -3.829, -9.946], [-9.672, -3.335, -10.32], [-5.436, 1.903, -9.85], [-4.389, -5.993, -9.787], [-6.118, -3.971, -9.714], [-1.838, 1.412, -9.494], [-11.456, -5.516, -9.329], [-7.535, -6.124, -9.706], [-3.813, 0.094, -9.525], [-1.946, -2.818, -7.814], [-9.613, -2.622, -7.959], [-5.727, 2.692, -7.636], [-5.898, -2.688, -7.739], [-5.727, -8.22, -7.497], [-7.716, -1.212, -7.866], [-7.707, 3.978, -7.551], [-3.882, -1.421, -7.738], [-3.883, -6.8, -7.666], [-7.65, -6.875, -7.52], [-3.865, -0.067, -5.79], [-5.797, -4.045, -5.794], [-7.719, -5.388, -5.736], [-5.784, 1.302, -5.761], [0.053, 0.02, -5.734], [-1.942, -4.082, -5.804], [-3.873, -5.412, -5.766], [-5.779, -9.634, -5.683], [-7.742, -0.017, -5.821], [-9.626, -4.011, -5.91], [-5.781, -8.175, -3.854], [-3.854, -1.362, -3.854], [-5.781, -2.725, -3.854], [-7.708, -6.812, -3.854], [-9.634, -2.725, -3.854], [-7.708, 4.088, -3.854], [-1.927, -2.725, -3.854], [-3.854, -6.812, -3.854], [-5.781, 2.725, -3.854], [-7.708, -1.362, -3.854], [-3.854, -5.45, -1.927], [-5.781, -9.538, -1.927], [-3.854, 0.0, -1.927], [-5.781, -4.088, -1.927], [-7.708, 0.0, -1.927], [-9.634, -4.088, -1.927], [-3.854, -10.9, -1.927], [-1.927, -4.088, -1.927], [-7.708, -5.45, -1.927], [-5.781, 1.362, -1.927], [-1.927, -2.725, 0.0], [-3.854, -6.812, 0.0], [-5.781, -8.175, 0.0], [-3.854, -1.362, 0.0], [-5.781, 2.725, 0.0], [-7.708, -1.362, 0.0], [-9.634, -2.725, 0.0], [-7.708, 4.088, 0.0], [-5.781, -2.725, 0.0], [-7.708, -6.812, 0.0], [-3.854, -10.9, 1.927], [-1.927, -4.088, 1.927], [-3.854, -5.45, 1.927], [-5.781, -9.538, 1.927], [-7.708, -5.45, 1.927], [-5.781, 1.362, 1.927], [-7.708, 0.0, 1.927], [-9.634, -4.088, 1.927], [-3.854, 0.0, 1.927], [-5.781, -4.088, 1.927], [-9.634, -2.725, 3.854], [-7.708, 4.088, 3.854], [-1.927, -2.725, 3.854], [-3.854, -6.812, 3.854], [-5.781, -2.725, 3.854], [-7.708, -6.812, 3.854], [-5.781, 2.725, 3.854], [-7.708, -1.362, 3.854], [-5.781, -8.175, 3.854], [-3.854, -1.362, 3.854], [-7.686, 0.015, 5.776], [-9.653, -4.093, 5.77], [-3.867, -10.926, 5.823], [-1.913, -4.093, 5.783], [-3.859, -0.0, 5.766], [-5.803, -4.083, 5.791], [-7.73, -5.446, 5.771], [-5.773, 1.391, 5.83], [-3.868, -5.417, 5.733], [-5.794, -9.55, 5.771], [-3.897, -6.829, 7.58], [-3.839, -1.437, 7.625], [-7.685, -1.363, 7.687], [-7.74, -6.743, 7.728], [-7.721, 4.062, 7.816], [-9.643, -2.665, 7.644], [-5.855, -8.132, 7.649], [-1.917, -2.784, 7.755], [-5.779, -2.755, 7.758], [-5.767, 2.731, 7.819], [-3.968, -5.474, 9.459], [-3.811, -0.084, 9.495], [-0.092, 0.241, 9.541], [-7.672, -5.316, 9.636], [-7.679, -0.088, 9.668], [-9.642, -4.007, 9.553], [-2.059, 1.475, 9.586], [-1.955, -4.224, 9.661], [-5.733, 1.274, 9.756], [-5.736, -3.966, 9.774], [-4.152, -6.929, 11.316], [-7.583, -1.752, 11.517], [-3.712, -1.236, 11.568], [-7.683, -6.593, 11.667], [-9.861, -2.778, 11.558], [-2.442, -3.336, 11.79], [-4.904, 2.115, 11.926], [-0.197, 0.327, 12.018], [-5.798, -8.655, 12.0], [-5.419, -3.147, 12.247], [-5.901, -0.289, 12.535], [-5.652, -6.213, 12.864], [-8.567, 0.02, 12.898], [-3.467, -5.291, 12.933], [-9.901, -6.323, 12.905], [-3.629, 0.408, 13.085], [-7.143, 2.224, 13.442], [-1.563, -1.262, 13.119], [-6.824, -4.594, 13.728], [-9.983, -2.93, 13.958], [-6.268, -8.944, 14.375], [-7.41, -2.155, 14.375], [-4.632, -1.585, 14.636], [-3.937, -10.116, 14.737], [-7.51, -6.79, 14.87], [-4.382, -7.28, 14.918], [-8.978, -4.788, 14.673], [-4.819, -4.761, 14.812], [-2.187, -3.767, 14.795], [-9.718, -0.891, 14.762], [-7.371, 0.344, 14.861], [-4.927, 1.213, 15.135], [-6.388, 3.923, 15.162], [-2.535, -0.104, 15.07], [-0.969, -1.589, 15.587], [-6.862, -4.168, 15.878], [-5.924, -0.491, 16.657], [-3.338, -5.508, 16.722], [-9.39, -3.151, 16.494], [-4.906, 2.968, 16.9], [-6.418, -8.816, 16.843], [-8.186, -5.585, 17.054], [-7.263, 2.061, 16.692], [-4.752, -3.377, 16.947], [-1.191, 0.044, 17.133], [-3.966, -8.597, 17.157], [-8.585, -0.366, 16.874], [-2.121, -3.16, 17.07], [-7.079, -2.336, 17.022], [-10.454, -5.905, 17.357], [-5.691, -6.161, 17.138], [-3.491, -0.9, 17.054], [-3.62, -2.387, 19.005], [-4.661, -4.991, 18.947], [-7.406, 0.626, 18.86], [-5.664, -7.746, 19.032], [-8.464, -1.918, 18.895], [-2.713, 0.28, 19.068], [-9.593, -4.197, 18.884], [-6.519, 3.068, 18.927], [-5.902, -1.426, 19.033], [-7.091, -4.103, 18.822], [-2.239, -4.432, 19.044], [-7.998, -6.888, 19.09], [-3.193, -7.099, 18.894], [-4.93, 1.22, 18.672], [-4.292, -9.785, 19.346], [-1.176, -1.749, 18.948], [-3.692, -0.816, 21.045], [-4.715, -3.494, 20.939], [-7.514, 2.165, 21.101], [-5.72, -6.149, 21.02], [-8.4, -0.512, 20.926], [-2.788, 1.877, 21.01], [-9.496, -3.163, 21.149], [-6.452, 4.818, 20.795], [-5.965, 0.151, 20.974], [-7.034, -2.558, 20.96], [-2.232, -2.92, 21.041], [-8.002, -5.107, 20.88], [-3.257, -5.574, 21.001], [-5.106, 2.585, 20.975], [-4.22, -8.059, 21.056], [-1.244, -0.51, 21.088], [-3.661, -2.383, 23.077], [-4.649, -4.838, 23.017], [-7.414, 0.579, 23.036], [-5.757, -7.9, 23.023], [-8.42, -1.803, 22.998], [-2.72, 0.366, 23.031], [-9.511, -4.979, 22.937], [-6.545, 3.428, 22.989], [-5.941, -1.462, 22.948], [-7.079, -4.056, 22.95], [-2.18, -4.42, 22.972], [-8.016, -6.881, 22.812], [-3.362, -6.988, 23.065], [-5.003, 1.295, 23.268], [-4.17, -9.832, 22.832], [-1.269, -1.676, 23.343], [-3.65, -0.837, 25.053], [-4.726, -3.473, 25.157], [-7.377, 2.009, 25.006], [-5.847, -6.078, 24.694], [-8.642, -0.545, 25.125], [-2.783, 2.126, 25.13], [-9.428, -3.218, 24.697], [-6.732, 5.005, 25.157], [-6.14, -0.275, 25.081], [-7.012, -2.684, 25.042], [-2.293, -3.239, 25.108], [-8.091, -5.243, 25.023], [-3.364, -5.659, 25.179], [-5.065, 3.203, 25.004], [-4.129, -8.284, 25.081], [-1.346, 0.236, 25.117]]}}, {"contact_face": "(001)", "contact_strains_percent": [-3.0, -6.2], "area_angstrom2": 42.0, "formula": "Ga21Ni19P25Ti25", "electron_barrier_eV": 0.97, "hole_barrier_eV": 1.26, "interface_energy_J_per_m2": -0.41, "rough_electron_barriers_at_the_semiconductors_upper_and_lower_faces_from_the_field_in_its_middle_eV": [1.27, 0.67], "depth_of_the_deepest_atom_whose_bonding_differs_from_the_bulks_angstrom": 4.2, "k_mesh": [4, 4, 1], "largest_force_eV_per_angstrom": 0.071, "relaxation_settled": true, "thickest_mixed_layer_angstrom": 2.4, "contact_atoms": 44, "contact_atoms_over_3.6_angstrom_from_the_semiconductors": 19, "structure_from_the_learned_potential": {"lattice_angstrom": [[3.854, 5.45, 0.0], [-3.854, 5.45, 0.0], [-1.643, 2.582, 34.925]], "species": ["Ti", "Ti", "Ti", "Ti", "Ti", "Ti", "Ti", "Ti", "P", "P", "Ni", "Ni", "P", "P", "Ni", "Ga", "Ti", "Ga", "P", "Ga", "P", "Ga", "P", "Ga", "P", "Ga", "P", "Ga", "P", "Ga", "P", "Ga", "P", "Ga", "P", "Ga", "P", "Ga", "P", "Ga", "P", "Ga", "P", "Ga", "P", "Ga", "P", "Ga", "P", "P", "P", "Ga", "Ga", "Ga", "Ti", "P", "Ti", "P", "Ti", "Ti", "Ga", "P", "Ti", "Ti", "Ti", "Ti", "Ni", "Ni", "Ni", "Ni", "Ni", "Ni", "Ni", "Ni", "Ti", "Ti", "Ti", "Ti", "Ti", "Ti", "Ti", "Ti", "Ni", "Ni", "Ni", "Ni", "Ni", "Ni", "Ni", "Ni"], "cartesian_positions_angstrom": [[0.053, 4.344, -14.266], [0.018, 7.078, -14.1], [0.049, 9.822, -14.087], [0.093, 1.651, -13.744], [1.639, 5.672, -12.155], [1.678, 8.402, -12.081], [-1.437, 8.369, -12.003], [-1.555, 5.592, -12.038], [0.126, 3.696, -11.913], [0.023, 10.275, -11.599], [0.052, 1.568, -11.117], [0.034, 6.806, -10.541], [-2.0, 7.334, -9.839], [2.071, 7.088, -9.852], [0.846, 9.158, -9.835], [-0.943, 4.861, -9.606], [2.067, 4.563, -9.591], [1.965, 8.187, -7.73], [-0.058, 9.571, -7.779], [-1.857, 8.042, -7.604], [0.114, 4.083, -7.635], [-0.027, -0.027, -5.804], [-1.934, 6.738, -5.734], [0.039, 5.47, -5.74], [1.935, 6.834, -5.8], [1.927, 2.725, -3.854], [0.0, 9.538, -3.854], [-1.927, 2.725, -3.854], [0.0, 4.088, -3.854], [0.0, 0.0, -1.927], [-1.927, 6.812, -1.927], [0.0, 5.45, -1.927], [1.927, 6.812, -1.927], [-1.927, 8.175, 0.0], [0.0, 9.538, 0.0], [-1.927, 2.725, 0.0], [0.0, 4.088, 0.0], [0.0, 0.0, 1.927], [-1.927, 6.812, 1.927], [0.0, 5.45, 1.927], [1.927, 6.812, 1.927], [1.927, 2.725, 3.854], [0.0, 9.538, 3.854], [-1.927, 2.725, 3.854], [0.0, 4.088, 3.854], [0.027, 0.048, 5.683], [-1.937, 6.83, 5.886], [0.022, 5.52, 5.726], [1.96, 6.88, 5.87], [0.012, 9.268, 7.392], [0.117, 4.207, 7.651], [-1.99, 7.982, 8.035], [2.55, 5.568, 8.392], [-1.683, 2.709, 8.06], [-0.018, 9.054, 9.841], [-2.932, 5.676, 9.987], [0.629, 4.368, 9.992], [0.326, 6.76, 10.661], [2.656, 6.838, 10.685], [-1.888, 7.39, 10.954], [-1.582, 4.07, 11.402], [2.301, 4.292, 11.723], [0.403, 0.155, 12.747], [0.349, 8.273, 12.842], [0.323, 5.646, 12.9], [0.31, 2.933, 13.01], [2.305, 6.949, 13.689], [-1.611, 6.989, 13.714], [-1.607, 4.285, 13.784], [2.295, 4.277, 13.864], [0.342, 1.481, 15.269], [0.334, 4.281, 15.283], [0.347, 7.002, 15.234], [0.355, 9.704, 15.282], [-1.567, 2.878, 15.93], [-1.568, 5.622, 15.96], [2.251, 2.875, 15.927], [2.256, 5.627, 15.959], [0.343, 1.502, 17.977], [0.351, 4.23, 17.921], [0.341, 6.96, 17.967], [0.331, 9.683, 17.87], [-1.587, 2.905, 18.607], [-1.588, 5.507, 18.59], [2.266, 2.89, 18.548], [2.269, 5.601, 18.583], [0.342, 0.075, 20.158], [0.321, 2.891, 20.172], [0.338, 5.558, 20.151], [0.353, 8.392, 20.156]]}, "structure_relaxed_in_r2scan": {"lattice_angstrom": [[3.854, 5.45, 0.0], [-3.854, 5.45, 0.0], [-1.621, 2.578, 34.94]], "species": ["Ti", "Ti", "Ti", "Ti", "Ti", "Ti", "Ti", "Ti", "P", "P", "Ni", "Ni", "P", "P", "Ni", "Ga", "Ti", "Ga", "P", "Ga", "P", "Ga", "P", "Ga", "P", "Ga", "P", "Ga", "P", "Ga", "P", "Ga", "P", "Ga", "P", "Ga", "P", "Ga", "P", "Ga", "P", "Ga", "P", "Ga", "P", "Ga", "P", "Ga", "P", "P", "P", "Ga", "Ga", "Ga", "Ti", "P", "Ti", "P", "Ti", "Ti", "Ga", "P", "Ti", "Ti", "Ti", "Ti", "Ni", "Ni", "Ni", "Ni", "Ni", "Ni", "Ni", "Ni", "Ti", "Ti", "Ti", "Ti", "Ti", "Ti", "Ti", "Ti", "Ni", "Ni", "Ni", "Ni", "Ni", "Ni", "Ni", "Ni"], "cartesian_positions_angstrom": [[0.024, 4.313, -14.337], [0.016, 7.073, -14.166], [0.034, 9.824, -14.149], [0.042, 1.626, -13.721], [1.573, 5.629, -12.104], [1.618, 8.408, -12.09], [-1.456, 8.458, -12.041], [-1.522, 5.611, -12.043], [0.066, 3.676, -12.004], [0.032, 10.346, -11.692], [0.026, 1.606, -11.126], [-0.01, 6.945, -10.565], [-2.048, 7.416, -9.85], [2.039, 7.092, -9.869], [0.858, 9.251, -9.882], [-0.935, 4.979, -9.584], [2.164, 4.561, -9.577], [1.995, 8.148, -7.734], [0.003, 9.527, -7.77], [-1.845, 8.059, -7.597], [0.113, 4.098, -7.65], [-0.014, -0.047, -5.815], [-1.933, 6.74, -5.723], [0.037, 5.466, -5.749], [1.95, 6.818, -5.782], [1.927, 2.725, -3.854], [0.0, 9.538, -3.854], [-1.927, 2.725, -3.854], [0.0, 4.088, -3.854], [0.0, 0.0, -1.927], [-1.927, 6.812, -1.927], [0.0, 5.45, -1.927], [1.927, 6.812, -1.927], [-1.927, 8.175, 0.0], [0.0, 9.538, 0.0], [-1.927, 2.725, 0.0], [0.0, 4.088, 0.0], [0.0, 0.0, 1.927], [-1.927, 6.812, 1.927], [0.0, 5.45, 1.927], [1.927, 6.812, 1.927], [1.927, 2.725, 3.854], [0.0, 9.538, 3.854], [-1.927, 2.725, 3.854], [0.0, 4.088, 3.854], [0.028, 0.054, 5.688], [-1.914, 6.823, 5.878], [0.034, 5.494, 5.742], [1.954, 6.874, 5.821], [0.023, 9.305, 7.408], [0.115, 4.171, 7.655], [-1.953, 8.005, 8.019], [2.606, 5.58, 8.529], [-1.686, 2.683, 7.988], [0.089, 8.978, 9.851], [-2.994, 5.722, 10.012], [0.651, 4.363, 9.999], [0.3, 6.722, 10.663], [2.623, 6.926, 10.717], [-1.917, 7.421, 10.985], [-1.566, 4.131, 11.39], [2.321, 4.339, 11.711], [0.4, 0.158, 12.767], [0.365, 8.286, 12.801], [0.302, 5.662, 12.923], [0.281, 2.939, 13.019], [2.29, 6.958, 13.671], [-1.623, 7.017, 13.694], [-1.604, 4.298, 13.786], [2.277, 4.263, 13.845], [0.33, 1.49, 15.264], [0.326, 4.284, 15.302], [0.337, 7.003, 15.236], [0.343, 9.691, 15.299], [-1.575, 2.882, 15.893], [-1.589, 5.623, 15.93], [2.238, 2.878, 15.897], [2.254, 5.627, 15.911], [0.32, 1.492, 17.988], [0.351, 4.213, 17.943], [0.348, 6.94, 17.978], [0.316, 9.657, 17.9], [-1.593, 2.897, 18.567], [-1.594, 5.505, 18.53], [2.26, 2.85, 18.518], [2.263, 5.585, 18.551], [0.342, 0.051, 20.128], [0.314, 2.896, 20.162], [0.332, 5.527, 20.137], [0.349, 8.352, 20.142]]}}, {"contact_face": "(010)", "contact_strains_percent": [0.3, -3.8], "area_angstrom2": 105.0, "formula": "Ga66Ni65P73Ti64", "electron_barrier_eV": 1.16, "hole_barrier_eV": 1.08, "interface_energy_J_per_m2": 0.2, "depth_of_the_deepest_atom_whose_bonding_differs_from_the_bulks_angstrom": 3.7, "k_mesh": [4, 2, 1], "largest_force_eV_per_angstrom": 0.043, "relaxation_settled": true, "thickest_mixed_layer_angstrom": 3.7, "contact_atoms": 129, "contact_atoms_over_3.6_angstrom_from_the_semiconductors": 68, "structure_from_the_learned_potential": {"lattice_angstrom": [[-7.707, -5.45, 0.0], [3.854, -10.9, 0.0], [0.985, 3.691, 42.163]], "species": ["Ti", "Ti", "Ti", "Ti", "Ti", "Ti", "Ni", "Ti", "Ni", "Ni", "Ni", "Ni", "Ni", "Ti", "Ni", "Ni", "P", "P", "Ni", "P", "P", "P", "Ni", "P", "Ti", "Ni", "Ti", "Ti", "Ni", "Ni", "Ti", "Ti", "Ti", "Ni", "Ni", "Ni", "P", "P", "Ga", "Ga", "Ti", "Ti", "Ni", "P", "Ga", "P", "P", "Ga", "Ga", "Ga", "Ga", "Ga", "P", "Ga", "Ga", "Ga", "P", "P", "P", "P", "Ga", "P", "Ga", "P", "Ga", "P", "Ga", "P", "Ga", "P", "Ga", "P", "Ga", "P", "Ga", "P", "Ga", "P", "Ga", "P", "Ga", "P", "Ga", "P", "Ga", "P", "Ga", "P", "Ga", "P", "Ga", "P", "Ga", "P", "Ga", "P", "Ga", "P", "Ga", "P", "Ga", "P", "Ga", "P", "Ga", "P", "Ga", "P", "Ga", "P", "Ga", "P", "Ga", "P", "Ga", "P", "Ga", "P", "Ga", "P", "Ga", "P", "Ga", "P", "Ga", "P", "Ga", "P", "Ga", "P", "P", "P", "P", "P", "P", "Ga", "Ga", "Ga", "Ga", "Ga", "Ga", "Ga", "Ga", "Ga", "P", "P", "P", "Ga", "P", "P", "P", "P", "P", "Ga", "Ga", "P", "Ga", "Ga", "P", "Ga", "Ga", "Ni", "Ga", "Ga", "Ni", "Ga", "P", "Ga", "P", "Ni", "Ti", "P", "Ni", "Ti", "Ni", "P", "Ti", "Ni", "Ti", "Ti", "Ni", "Ti", "Ti", "P", "P", "Ni", "P", "Ti", "Ni", "Ti", "Ni", "Ni", "Ni", "Ni", "Ni", "Ni", "Ti", "Ti", "Ti", "Ni", "Ti", "Ti", "Ti", "Ti", "Ni", "Ni", "Ni", "Ni", "Ni", "Ni", "Ni", "Ni", "Ti", "Ti", "Ti", "Ti", "Ti", "Ti", "Ti", "Ti", "Ni", "Ni", "Ni", "Ni", "Ni", "Ni", "Ni", "Ni", "Ti", "Ti", "Ti", "Ti", "Ti", "Ti", "Ti", "Ti", "Ni", "Ni", "Ni", "Ni", "Ni", "Ni", "Ni", "Ni", "Ti", "Ti", "Ti", "Ti", "Ti", "Ti", "Ti", "Ti", "Ni", "Ni", "Ni", "Ni", "Ni", "Ni", "Ni", "Ni", "Ti", "Ti", "Ti", "Ti", "Ti", "Ti", "Ti", "Ti"], "cartesian_positions_angstrom": [[-0.39, -8.049, -14.995], [-6.109, -5.305, -14.686], [-1.55, -5.534, -14.54], [-5.539, -8.245, -14.628], [-3.388, -13.676, -14.398], [0.524, -10.92, -14.462], [-0.932, -13.451, -14.584], [-2.348, -2.827, -14.424], [2.888, -10.212, -14.443], [-3.792, -4.859, -14.315], [1.967, -7.636, -14.36], [1.074, -5.368, -14.319], [-2.96, -7.544, -14.258], [-4.053, -10.68, -14.09], [-1.749, -9.887, -14.213], [-0.113, -1.65, -14.208], [-0.186, -3.804, -13.483], [-1.833, -11.925, -13.273], [0.296, -12.561, -12.649], [-4.173, -8.479, -12.622], [2.299, -11.426, -12.654], [-0.115, -9.13, -12.784], [-4.866, -6.32, -12.655], [2.101, -6.348, -12.414], [-5.105, -3.649, -12.388], [-7.175, -5.075, -12.456], [-0.247, -6.764, -12.334], [2.268, -8.901, -12.125], [-3.58, -12.398, -12.006], [-1.333, -2.57, -11.984], [-2.4, -4.952, -11.783], [-6.561, -8.256, -11.631], [-2.062, -9.629, -11.494], [-4.561, -10.157, -11.288], [0.616, -10.572, -11.188], [-1.44, -12.185, -10.968], [-1.947, -7.264, -10.744], [-6.036, -5.977, -10.788], [-3.388, -2.559, -10.477], [-3.266, -14.241, -10.486], [-4.22, -7.554, -10.15], [-0.724, -0.651, -10.147], [-0.209, -8.376, -9.755], [-1.194, -3.349, -9.916], [0.098, -5.569, -9.957], [-5.755, -9.473, -9.6], [1.954, -9.456, -9.688], [-3.377, -11.388, -9.719], [-4.617, -4.585, -9.354], [-0.764, -10.673, -9.228], [-1.815, -8.229, -7.831], [-1.861, -13.833, -7.707], [-3.822, -6.816, -7.777], [1.885, -8.137, -7.692], [-5.814, -8.129, -7.611], [-1.854, -2.517, -7.676], [0.051, -1.185, -7.755], [0.013, -6.695, -7.814], [-3.787, -12.394, -7.675], [-0.077, -12.232, -7.607], [-0.003, -5.431, -5.784], [-1.928, -9.509, -5.82], [3.838, -10.87, -5.763], [-1.929, -4.058, -5.861], [-3.815, -10.921, -5.801], [1.9, -9.519, -5.786], [-3.833, -5.46, -5.78], [-5.755, -9.56, -5.772], [-0.018, -10.876, -5.71], [-1.913, -15.04, -5.711], [-5.781, -8.175, -3.854], [0.0, -6.812, -3.854], [-1.927, -13.625, -3.854], [0.0, -1.362, -3.854], [-1.927, -8.175, -3.854], [-3.854, -12.262, -3.854], [-1.927, -2.725, -3.854], [-3.854, -6.812, -3.854], [1.927, -8.175, -3.854], [0.0, -12.262, -3.854], [-3.854, -5.45, -1.927], [-5.781, -9.538, -1.927], [0.0, -10.9, -1.927], [-1.927, -14.988, -1.927], [0.0, -5.45, -1.927], [-1.927, -9.538, -1.927], [-3.854, -16.35, -1.927], [-1.927, -4.088, -1.927], [-3.854, -10.9, -1.927], [1.927, -9.538, -1.927], [-1.927, -2.725, 0.0], [-3.854, -6.812, 0.0], [1.927, -8.175, 0.0], [0.0, -12.262, 0.0], [-5.781, -8.175, 0.0], [0.0, -6.812, 0.0], [-1.927, -13.625, 0.0], [0.0, -1.362, 0.0], [-1.927, -8.175, 0.0], [-3.854, -12.262, 0.0], [-3.854, -16.35, 1.927], [-1.927, -4.088, 1.927], [-3.854, -10.9, 1.927], [1.927, -9.538, 1.927], [-3.854, -5.45, 1.927], [-5.781, -9.538, 1.927], [0.0, -10.9, 1.927], [-1.927, -14.988, 1.927], [0.0, -5.45, 1.927], [-1.927, -9.538, 1.927], [-1.927, -13.625, 3.854], [0.0, -1.362, 3.854], [-1.927, -8.175, 3.854], [-3.854, -12.262, 3.854], [-1.927, -2.725, 3.854], [-3.854, -6.812, 3.854], [1.927, -8.175, 3.854], [0.0, -12.262, 3.854], [-5.781, -8.175, 3.854], [0.0, -6.812, 3.854], [-0.0, -10.901, 5.793], [-1.916, -14.978, 5.798], [-0.011, -5.44, 5.752], [-1.942, -9.56, 5.772], [-3.846, -16.338, 5.762], [-1.932, -4.077, 5.79], [-3.865, -10.918, 5.786], [1.926, -9.541, 5.792], [-3.852, -5.45, 5.772], [-5.787, -9.543, 5.775], [-0.032, -6.846, 7.63], [-0.001, -1.343, 7.69], [-3.856, -12.305, 7.707], [-3.856, -6.824, 7.691], [0.006, -12.238, 7.758], [-5.783, -8.173, 7.692], [-1.942, -2.7, 7.714], [-1.94, -8.212, 7.697], [-1.904, -13.624, 7.742], [1.903, -8.188, 7.729], [-0.085, -5.476, 9.504], [-7.67, -5.308, 9.516], [-3.888, -5.455, 9.601], [-3.835, -10.959, 9.628], [-5.804, -9.66, 9.544], [-1.918, -9.601, 9.63], [-1.971, -4.059, 9.641], [0.037, -10.921, 9.73], [-5.739, -4.005, 9.726], [1.911, -9.481, 9.734], [0.005, -1.349, 11.363], [-0.139, -6.759, 11.434], [-3.928, -6.947, 11.439], [-5.841, -8.295, 11.399], [-1.967, -8.228, 11.523], [-3.824, -12.252, 11.594], [1.863, -7.998, 11.628], [-1.907, -2.779, 11.644], [-0.033, -12.131, 11.822], [-1.923, -13.757, 11.879], [-0.773, -4.992, 12.862], [0.243, -2.862, 13.163], [-6.872, -5.65, 13.202], [-3.971, -5.627, 13.358], [0.014, -10.604, 13.513], [2.264, -11.207, 13.677], [-1.938, -9.433, 13.587], [-3.798, -11.156, 13.655], [1.645, -8.886, 13.795], [-5.528, -3.993, 13.908], [-3.437, -2.246, 14.127], [-5.751, -8.335, 14.56], [-2.105, -5.495, 14.72], [-3.858, -14.907, 15.2], [-0.065, -8.971, 15.405], [-1.691, -13.349, 15.465], [-3.18, -7.759, 15.245], [-5.747, -6.28, 15.279], [0.335, -4.562, 15.327], [1.806, -7.106, 15.495], [-4.758, -10.077, 15.536], [-1.844, -10.734, 15.659], [-0.482, -1.564, 15.671], [-0.679, -6.816, 15.643], [0.753, -11.212, 15.762], [-3.627, -12.339, 15.812], [-1.934, -3.549, 15.652], [-4.206, -4.606, 15.931], [2.411, -10.721, 17.26], [-5.805, -8.291, 17.237], [-4.129, -6.59, 17.392], [-1.721, -14.089, 17.574], [-3.356, -9.117, 17.434], [1.252, -8.441, 17.62], [0.439, -5.986, 17.528], [-0.511, -3.366, 17.446], [-3.203, -2.3, 17.337], [-1.987, -5.337, 17.478], [-6.594, -5.438, 17.573], [-2.352, -11.628, 17.855], [-4.822, -11.009, 17.793], [-1.256, -8.099, 17.679], [-4.127, -13.74, 17.802], [-0.087, -10.574, 18.026], [0.998, -12.086, 19.559], [-2.889, -14.873, 19.663], [-1.996, -3.697, 19.467], [-5.738, -6.747, 19.468], [-1.048, -6.35, 19.594], [-4.87, -9.229, 19.539], [-0.193, -8.956, 19.745], [-3.857, -12.283, 19.78], [-1.391, -12.818, 19.804], [2.308, -9.89, 19.791], [-4.265, -4.598, 19.337], [-0.488, -1.682, 19.303], [-3.307, -7.313, 19.572], [0.439, -4.373, 19.531], [-2.488, -10.074, 19.731], [1.357, -7.11, 19.695], [-2.413, -11.514, 21.687], [1.344, -8.564, 21.684], [-1.373, -14.557, 21.669], [2.385, -11.61, 21.567], [-4.346, -6.138, 21.588], [-0.558, -3.197, 21.568], [-3.458, -8.734, 21.628], [0.385, -5.798, 21.649], [-0.042, -10.702, 21.674], [-3.831, -13.64, 21.784], [-3.024, -2.645, 21.593], [-6.8, -5.517, 21.545], [-2.075, -5.242, 21.606], [-5.885, -8.142, 21.645], [-1.116, -7.91, 21.672], [-4.872, -10.823, 21.588], [0.96, -12.159, 23.604], [-2.92, -15.048, 23.7], [-1.984, -3.793, 23.655], [-5.721, -6.584, 23.701], [-1.017, -6.431, 23.712], [-4.818, -9.29, 23.652], [-0.154, -9.002, 23.685], [-3.9, -11.932, 23.628], [-1.48, -12.808, 23.577], [2.296, -9.973, 23.549], [-4.3, -4.592, 23.852], [-0.419, -1.688, 23.642], [-3.291, -7.25, 23.689], [0.453, -4.439, 23.776], [-2.405, -9.949, 23.642], [1.44, -7.144, 23.641], [-2.458, -11.47, 25.626], [1.412, -8.8, 25.674], [-1.631, -14.136, 25.701], [2.323, -11.424, 25.638], [-4.209, -6.293, 25.862], [-0.646, -3.057, 25.596], [-3.351, -8.768, 25.77], [0.502, -6.232, 25.694], [-0.084, -10.801, 25.413], [-3.992, -13.554, 25.554], [-3.034, -2.617, 25.712], [-6.803, -5.414, 25.895], [-1.948, -5.288, 25.761], [-5.766, -8.074, 25.59], [-1.051, -8.065, 25.941], [-4.826, -10.797, 25.664]]}, "structure_relaxed_in_r2scan": {"lattice_angstrom": [[-7.707, -5.45, 0.0], [3.854, -10.9, 0.0], [0.982, 3.679, 42.179]], "species": ["Ti", "Ti", "Ti", "Ti", "Ti", "Ti", "Ni", "Ti", "Ni", "Ni", "Ni", "Ni", "Ni", "Ti", "Ni", "Ni", "P", "P", "Ni", "P", "P", "P", "Ni", "P", "Ti", "Ni", "Ti", "Ti", "Ni", "Ni", "Ti", "Ti", "Ti", "Ni", "Ni", "Ni", "P", "P", "Ga", "Ga", "Ti", "Ti", "Ni", "P", "Ga", "P", "P", "Ga", "Ga", "Ga", "Ga", "Ga", "P", "Ga", "Ga", "Ga", "P", "P", "P", "P", "Ga", "P", "Ga", "P", "Ga", "P", "Ga", "P", "Ga", "P", "Ga", "P", "Ga", "P", "Ga", "P", "Ga", "P", "Ga", "P", "Ga", "P", "Ga", "P", "Ga", "P", "Ga", "P", "Ga", "P", "Ga", "P", "Ga", "P", "Ga", "P", "Ga", "P", "Ga", "P", "Ga", "P", "Ga", "P", "Ga", "P", "Ga", "P", "Ga", "P", "Ga", "P", "Ga", "P", "Ga", "P", "Ga", "P", "Ga", "P", "Ga", "P", "Ga", "P", "Ga", "P", "Ga", "P", "Ga", "P", "P", "P", "P", "P", "P", "Ga", "Ga", "Ga", "Ga", "Ga", "Ga", "Ga", "Ga", "Ga", "P", "P", "P", "Ga", "P", "P", "P", "P", "P", "Ga", "Ga", "P", "Ga", "Ga", "P", "Ga", "Ga", "Ni", "Ga", "Ga", "Ni", "Ga", "P", "Ga", "P", "Ni", "Ti", "P", "Ni", "Ti", "Ni", "P", "Ti", "Ni", "Ti", "Ti", "Ni", "Ti", "Ti", "P", "P", "Ni", "P", "Ti", "Ni", "Ti", "Ni", "Ni", "Ni", "Ni", "Ni", "Ni", "Ti", "Ti", "Ti", "Ni", "Ti", "Ti", "Ti", "Ti", "Ni", "Ni", "Ni", "Ni", "Ni", "Ni", "Ni", "Ni", "Ti", "Ti", "Ti", "Ti", "Ti", "Ti", "Ti", "Ti", "Ni", "Ni", "Ni", "Ni", "Ni", "Ni", "Ni", "Ni", "Ti", "Ti", "Ti", "Ti", "Ti", "Ti", "Ti", "Ti", "Ni", "Ni", "Ni", "Ni", "Ni", "Ni", "Ni", "Ni", "Ti", "Ti", "Ti", "Ti", "Ti", "Ti", "Ti", "Ti", "Ni", "Ni", "Ni", "Ni", "Ni", "Ni", "Ni", "Ni", "Ti", "Ti", "Ti", "Ti", "Ti", "Ti", "Ti", "Ti"], "cartesian_positions_angstrom": [[-0.377, -8.036, -15.046], [-6.108, -5.304, -14.717], [-1.559, -5.542, -14.568], [-5.586, -8.248, -14.599], [-3.413, -13.678, -14.372], [0.48, -10.937, -14.455], [-0.952, -13.41, -14.617], [-2.365, -2.83, -14.469], [2.843, -10.181, -14.466], [-3.798, -4.846, -14.377], [1.942, -7.678, -14.356], [1.079, -5.403, -14.361], [-2.972, -7.53, -14.297], [-4.058, -10.606, -14.043], [-1.774, -9.861, -14.255], [-0.132, -1.606, -14.235], [-0.182, -3.799, -13.54], [-1.869, -11.898, -13.288], [0.283, -12.567, -12.68], [-4.178, -8.438, -12.636], [2.293, -11.431, -12.679], [-0.118, -9.123, -12.822], [-4.845, -6.295, -12.654], [2.086, -6.303, -12.427], [-5.058, -3.683, -12.453], [-7.186, -5.076, -12.51], [-0.255, -6.746, -12.376], [2.266, -8.871, -12.107], [-3.625, -12.376, -12.009], [-1.343, -2.597, -12.063], [-2.387, -4.948, -11.875], [-6.579, -8.225, -11.643], [-2.042, -9.594, -11.515], [-4.525, -10.093, -11.275], [0.617, -10.597, -11.26], [-1.448, -12.198, -11.005], [-1.955, -7.218, -10.793], [-6.037, -5.939, -10.814], [-3.407, -2.66, -10.561], [-3.2, -14.243, -10.615], [-4.218, -7.507, -10.132], [-0.734, -0.644, -10.212], [-0.362, -8.476, -9.793], [-1.186, -3.271, -9.947], [0.04, -5.505, -9.931], [-5.756, -9.466, -9.609], [1.874, -9.482, -9.706], [-3.365, -11.42, -9.757], [-4.738, -4.537, -9.361], [-0.696, -10.762, -9.258], [-1.814, -8.279, -7.844], [-1.86, -13.829, -7.66], [-3.803, -6.83, -7.781], [1.894, -8.144, -7.73], [-5.816, -8.125, -7.622], [-1.829, -2.521, -7.66], [0.056, -1.172, -7.77], [0.006, -6.71, -7.818], [-3.78, -12.385, -7.685], [-0.06, -12.261, -7.573], [-0.004, -5.441, -5.797], [-1.924, -9.519, -5.805], [3.84, -10.874, -5.773], [-1.926, -4.07, -5.843], [-3.825, -10.919, -5.803], [1.905, -9.512, -5.789], [-3.83, -5.476, -5.794], [-5.764, -9.557, -5.77], [-0.013, -10.873, -5.71], [-1.911, -15.05, -5.686], [-5.781, -8.175, -3.854], [0.0, -6.812, -3.854], [-1.927, -13.625, -3.854], [0.0, -1.362, -3.854], [-1.927, -8.175, -3.854], [-3.854, -12.262, -3.854], [-1.927, -2.725, -3.854], [-3.854, -6.812, -3.854], [1.927, -8.175, -3.854], [0.0, -12.262, -3.854], [-3.854, -5.45, -1.927], [-5.781, -9.538, -1.927], [0.0, -10.9, -1.927], [-1.927, -14.988, -1.927], [0.0, -5.45, -1.927], [-1.927, -9.538, -1.927], [-3.854, -16.35, -1.927], [-1.927, -4.088, -1.927], [-3.854, -10.9, -1.927], [1.927, -9.538, -1.927], [-1.927, -2.725, 0.0], [-3.854, -6.812, 0.0], [1.927, -8.175, 0.0], [0.0, -12.262, 0.0], [-5.781, -8.175, 0.0], [0.0, -6.812, 0.0], [-1.927, -13.625, 0.0], [0.0, -1.362, 0.0], [-1.927, -8.175, 0.0], [-3.854, -12.262, 0.0], [-3.854, -16.35, 1.927], [-1.927, -4.088, 1.927], [-3.854, -10.9, 1.927], [1.927, -9.538, 1.927], [-3.854, -5.45, 1.927], [-5.781, -9.538, 1.927], [0.0, -10.9, 1.927], [-1.927, -14.988, 1.927], [0.0, -5.45, 1.927], [-1.927, -9.538, 1.927], [-1.927, -13.625, 3.854], [0.0, -1.362, 3.854], [-1.927, -8.175, 3.854], [-3.854, -12.262, 3.854], [-1.927, -2.725, 3.854], [-3.854, -6.812, 3.854], [1.927, -8.175, 3.854], [0.0, -12.262, 3.854], [-5.781, -8.175, 3.854], [0.0, -6.812, 3.854], [0.004, -10.897, 5.794], [-1.913, -14.975, 5.8], [-0.006, -5.44, 5.755], [-1.935, -9.551, 5.776], [-3.844, -16.336, 5.766], [-1.927, -4.075, 5.784], [-3.859, -10.913, 5.787], [1.93, -9.534, 5.795], [-3.849, -5.447, 5.773], [-5.782, -9.539, 5.774], [-0.02, -6.836, 7.637], [0.005, -1.333, 7.695], [-3.846, -12.287, 7.71], [-3.847, -6.814, 7.694], [0.014, -12.225, 7.758], [-5.778, -8.162, 7.692], [-1.936, -2.692, 7.706], [-1.93, -8.204, 7.707], [-1.896, -13.61, 7.744], [1.917, -8.18, 7.741], [-0.073, -5.462, 9.514], [-7.66, -5.299, 9.531], [-3.878, -5.438, 9.604], [-3.81, -10.94, 9.636], [-5.786, -9.649, 9.536], [-1.897, -9.576, 9.645], [-1.959, -4.045, 9.625], [0.053, -10.906, 9.74], [-5.73, -3.992, 9.726], [1.925, -9.461, 9.751], [0.019, -1.351, 11.362], [-0.11, -6.702, 11.47], [-3.906, -6.914, 11.454], [-5.799, -8.28, 11.391], [-1.932, -8.188, 11.538], [-3.799, -12.224, 11.606], [1.883, -7.972, 11.659], [-1.895, -2.79, 11.666], [0.018, -12.132, 11.836], [-1.896, -13.758, 11.897], [-0.808, -4.928, 12.874], [0.326, -2.838, 13.147], [-6.881, -5.625, 13.201], [-3.973, -5.671, 13.41], [0.01, -10.628, 13.509], [2.251, -11.228, 13.655], [-1.901, -9.399, 13.604], [-3.792, -11.121, 13.662], [1.643, -8.893, 13.815], [-5.519, -3.997, 13.93], [-3.487, -2.301, 14.168], [-5.752, -8.362, 14.583], [-2.09, -5.457, 14.738], [-3.856, -14.923, 15.221], [-0.115, -8.928, 15.393], [-1.751, -13.383, 15.532], [-3.184, -7.774, 15.294], [-5.756, -6.303, 15.267], [0.33, -4.55, 15.358], [1.773, -7.143, 15.528], [-4.784, -10.095, 15.532], [-1.825, -10.767, 15.639], [-0.515, -1.543, 15.703], [-0.702, -6.787, 15.661], [0.752, -11.228, 15.744], [-3.647, -12.325, 15.762], [-1.958, -3.531, 15.663], [-4.211, -4.633, 15.951], [2.408, -10.646, 17.208], [-5.816, -8.335, 17.28], [-4.08, -6.659, 17.407], [-1.69, -14.203, 17.598], [-3.342, -9.166, 17.433], [1.256, -8.385, 17.63], [0.421, -5.948, 17.572], [-0.527, -3.296, 17.472], [-3.233, -2.306, 17.373], [-1.993, -5.282, 17.514], [-6.584, -5.508, 17.58], [-2.324, -11.681, 17.811], [-4.827, -11.056, 17.797], [-1.272, -8.071, 17.674], [-4.057, -13.75, 17.756], [-0.054, -10.55, 17.983], [0.95, -12.041, 19.579], [-2.898, -14.928, 19.674], [-2.006, -3.672, 19.501], [-5.726, -6.813, 19.495], [-1.082, -6.336, 19.61], [-4.841, -9.31, 19.556], [-0.221, -8.953, 19.719], [-3.852, -12.316, 19.749], [-1.416, -12.885, 19.774], [2.288, -9.846, 19.737], [-4.271, -4.648, 19.358], [-0.551, -1.632, 19.343], [-3.327, -7.381, 19.595], [0.426, -4.339, 19.559], [-2.453, -10.154, 19.713], [1.325, -7.093, 19.717], [-2.39, -11.597, 21.675], [1.332, -8.597, 21.671], [-1.353, -14.579, 21.666], [2.344, -11.524, 21.577], [-4.326, -6.169, 21.599], [-0.554, -3.134, 21.589], [-3.411, -8.822, 21.634], [0.366, -5.757, 21.648], [-0.082, -10.674, 21.659], [-3.837, -13.701, 21.754], [-3.022, -2.595, 21.612], [-6.775, -5.569, 21.516], [-2.073, -5.213, 21.603], [-5.818, -8.205, 21.66], [-1.107, -7.898, 21.666], [-4.852, -10.897, 21.572], [0.909, -12.081, 23.598], [-2.919, -15.09, 23.686], [-2.025, -3.741, 23.647], [-5.724, -6.602, 23.696], [-1.058, -6.423, 23.69], [-4.815, -9.362, 23.654], [-0.182, -9.004, 23.68], [-3.899, -12.003, 23.628], [-1.481, -12.847, 23.583], [2.295, -9.923, 23.57], [-4.328, -4.625, 23.84], [-0.473, -1.637, 23.635], [-3.313, -7.312, 23.669], [0.404, -4.41, 23.756], [-2.409, -10.016, 23.621], [1.398, -7.12, 23.596], [-2.451, -11.479, 25.638], [1.407, -8.758, 25.66], [-1.615, -14.197, 25.7], [2.302, -11.399, 25.62], [-4.179, -6.299, 25.864], [-0.668, -3.057, 25.583], [-3.375, -8.819, 25.779], [0.464, -6.234, 25.672], [-0.082, -10.766, 25.415], [-3.962, -13.591, 25.53], [-3.027, -2.595, 25.678], [-6.792, -5.452, 25.918], [-1.93, -5.27, 25.731], [-5.735, -8.085, 25.552], [-1.099, -8.069, 25.905], [-4.841, -10.865, 25.642]]}}, {"contact_face": "(100)", "contact_strains_percent": [6.8, 0.9], "area_angstrom2": 84.0, "formula": "Ga51Ni39P55Ti40", "electron_barrier_eV": 1.07, "hole_barrier_eV": 1.16, "interface_energy_J_per_m2": 0.05, "rough_electron_barriers_at_the_semiconductors_upper_and_lower_faces_from_the_field_in_its_middle_eV": [1.01, 1.13], "k_mesh": [4, 2, 1], "largest_force_eV_per_angstrom": 0.114, "relaxation_settled": true, "thickest_mixed_layer_angstrom": 2.4, "contact_atoms": 79, "contact_atoms_over_3.6_angstrom_from_the_semiconductors": 32, "structure_from_the_learned_potential": {"lattice_angstrom": [[3.854, 5.45, 0.0], [-11.561, 5.45, 0.0], [0.918, -2.609, 37.33]], "species": ["Ni", "Ni", "Ni", "Ni", "Ni", "Ni", "Ni", "Ni", "Ti", "Ti", "Ti", "Ti", "P", "P", "Ni", "P", "Ni", "Ti", "Ti", "Ti", "Ga", "Ni", "Ti", "P", "Ni", "Ga", "Ga", "Ni", "Ni", "Ni", "Ni", "Ga", "Ga", "P", "P", "P", "P", "Ga", "Ga", "Ga", "Ga", "P", "P", "Ga", "Ga", "P", "P", "Ga", "P", "Ga", "P", "Ga", "P", "Ga", "P", "Ga", "P", "Ga", "P", "Ga", "P", "Ga", "P", "Ga", "P", "Ga", "P", "Ga", "P", "Ga", "P", "Ga", "P", "Ga", "P", "Ga", "P", "Ga", "P", "Ga", "P", "Ga", "P", "Ga", "P", "Ga", "P", "Ga", "P", "Ga", "P", "Ga", "P", "Ga", "P", "Ga", "P", "Ga", "P", "Ga", "P", "Ga", "P", "P", "P", "P", "Ga", "Ga", "P", "Ga", "Ga", "P", "Ga", "P", "Ga", "Ga", "Ga", "P", "P", "Ga", "Ga", "P", "Ga", "P", "P", "Ti", "P", "Ti", "Ga", "Ti", "Ti", "P", "P", "Ti", "Ti", "Ti", "Ti", "Ni", "Ni", "P", "Ni", "Ni", "Ni", "Ni", "Ni", "Ti", "Ti", "Ti", "Ti", "Ti", "Ti", "Ti", "Ti", "Ni", "Ni", "Ni", "Ni", "Ni", "Ni", "Ni", "Ni", "Ti", "Ti", "Ti", "Ti", "Ti", "Ti", "Ti", "Ti", "Ni", "Ni", "Ni", "Ni", "Ni", "Ni", "Ni", "Ni", "Ti", "Ti", "Ti", "Ti", "Ti", "Ti", "Ti", "Ti"], "cartesian_positions_angstrom": [[-11.409, 5.836, -15.301], [-0.848, 4.367, -15.137], [-5.73, 3.15, -15.045], [-4.717, 5.455, -15.009], [-6.673, 7.302, -14.949], [-5.669, 9.562, -14.669], [0.016, 6.845, -14.533], [1.096, 2.672, -14.346], [-1.431, 1.674, -13.709], [-7.092, 5.16, -13.816], [-8.342, 9.704, -13.655], [-2.27, 6.514, -13.583], [-8.45, 7.334, -13.342], [-1.976, 4.098, -13.246], [-3.79, 8.4, -13.217], [-4.871, 6.392, -13.126], [-9.976, 5.811, -13.07], [0.383, 4.599, -12.882], [-4.334, 3.957, -12.884], [-6.289, 8.194, -12.318], [0.012, 7.012, -11.949], [2.105, 5.759, -11.466], [0.636, 1.942, -11.399], [-7.391, 10.286, -11.542], [-1.804, 2.93, -11.396], [-8.394, 4.431, -11.526], [-2.208, 8.383, -11.257], [-1.822, 5.424, -11.293], [-6.021, 5.349, -11.307], [-8.139, 6.804, -11.222], [-4.025, 6.792, -11.083], [0.154, 4.596, -10.196], [-3.822, 4.479, -10.178], [-5.964, 7.22, -10.013], [-1.593, 1.621, -9.674], [-2.356, 6.705, -9.606], [-9.463, 6.986, -9.463], [-7.522, 5.409, -9.374], [-11.38, 5.605, -9.313], [-5.807, 8.161, -7.807], [-1.923, 8.025, -7.677], [-3.897, 3.98, -7.832], [-0.006, 4.178, -7.796], [-1.901, 2.763, -7.651], [1.908, 2.866, -7.583], [-7.676, 9.577, -7.592], [-7.679, 4.004, -7.603], [-7.704, 5.461, -5.741], [-5.776, 6.806, -5.851], [-3.882, 5.389, -5.856], [-1.947, 6.74, -5.744], [0.033, 0.062, -5.698], [-9.608, 6.844, -5.756], [0.017, 5.46, -5.797], [-1.911, 1.371, -5.765], [-5.781, 8.175, -3.854], [-7.708, 4.088, -3.854], [-5.781, 2.725, -3.854], [-3.854, 4.088, -3.854], [1.927, 2.725, -3.854], [-7.708, 9.538, -3.854], [-1.927, 2.725, -3.854], [0.0, 4.088, -3.854], [-7.708, 5.45, -1.927], [-5.781, 6.812, -1.927], [-3.854, 5.45, -1.927], [-1.927, 6.812, -1.927], [0.0, 0.0, -1.927], [-9.634, 6.812, -1.927], [0.0, 5.45, -1.927], [-1.927, 1.362, -1.927], [-5.781, 8.175, 0.0], [-7.708, 4.088, 0.0], [-1.927, 8.175, 0.0], [-3.854, 4.088, 0.0], [1.927, 2.725, 0.0], [-7.708, 9.538, 0.0], [-1.927, 2.725, 0.0], [0.0, 4.088, 0.0], [-7.708, 5.45, 1.927], [-5.781, 6.812, 1.927], [-3.854, 5.45, 1.927], [-1.927, 6.812, 1.927], [0.0, 0.0, 1.927], [-9.634, 6.812, 1.927], [0.0, 5.45, 1.927], [-1.927, 1.362, 1.927], [-5.781, 8.175, 3.854], [-7.708, 4.088, 3.854], [-5.781, 2.725, 3.854], [-3.854, 4.088, 3.854], [1.927, 2.725, 3.854], [-7.708, 9.538, 3.854], [-1.927, 2.725, 3.854], [0.0, 4.088, 3.854], [-7.707, 5.45, 5.778], [-5.778, 6.796, 5.747], [-3.844, 5.431, 5.766], [-1.932, 6.791, 5.786], [-0.024, 0.024, 5.748], [-9.643, 6.806, 5.761], [0.001, 5.442, 5.799], [-1.933, 1.381, 5.839], [-3.846, 4.019, 7.661], [-7.745, 9.564, 7.675], [-7.695, 4.06, 7.721], [-5.809, 8.219, 7.597], [-9.661, 8.221, 7.626], [-0.022, 4.121, 7.781], [-1.942, 8.096, 7.736], [-1.909, 2.682, 7.843], [-5.772, 6.766, 9.439], [-7.782, 10.956, 9.574], [-9.647, 6.757, 9.475], [-3.952, 5.274, 9.636], [-7.711, 5.412, 9.655], [0.043, 5.507, 9.724], [-1.996, 6.81, 9.797], [-1.932, 1.48, 9.943], [-5.171, 3.433, 10.96], [-5.514, 8.2, 11.197], [-7.516, 9.44, 11.429], [-9.72, 7.9, 11.45], [0.151, 4.07, 11.685], [-7.585, 4.276, 11.898], [-1.952, 2.75, 12.384], [-2.694, 5.033, 12.513], [-3.092, 7.369, 12.737], [-10.767, 5.906, 13.008], [2.381, 4.582, 13.077], [-8.102, 6.489, 13.07], [-4.362, 2.308, 13.021], [-5.571, 6.823, 13.201], [-4.969, 4.585, 13.571], [-0.47, 5.463, 13.646], [-6.084, 9.037, 13.766], [0.728, 2.736, 13.969], [-7.437, 4.153, 14.348], [-1.469, 1.365, 14.259], [-8.468, 8.328, 14.777], [-2.853, 5.291, 14.717], [-1.858, 7.758, 14.893], [-7.642, 10.527, 15.274], [-6.662, 6.543, 15.187], [-0.986, 3.72, 15.358], [-3.241, 2.752, 15.452], [-4.233, 7.238, 15.46], [-9.143, 5.857, 15.498], [1.44, 4.784, 15.71], [-6.021, 4.42, 16.326], [-6.866, 8.635, 16.651], [-0.4, 1.698, 16.559], [-1.262, 5.868, 16.514], [-3.721, 5.095, 17.01], [-4.587, 9.291, 16.936], [-9.442, 7.978, 16.892], [1.027, 6.499, 17.333], [-2.806, 7.562, 17.571], [-7.612, 6.226, 17.567], [2.968, 4.847, 17.772], [-1.897, 3.426, 17.705], [-4.31, 2.834, 18.181], [-5.208, 6.826, 18.112], [-10.013, 5.641, 18.152], [0.477, 4.105, 18.256], [-7.157, 4.186, 18.984], [-8.122, 8.204, 19.089], [-1.354, 1.425, 19.231], [-2.356, 5.487, 19.067], [-4.792, 4.861, 19.626], [-5.721, 8.945, 19.501], [1.006, 2.1, 19.7], [0.006, 6.184, 19.746], [-3.896, 7.256, 20.153], [-8.66, 5.867, 20.199], [1.917, 4.491, 20.267], [-2.89, 3.183, 20.139], [-5.492, 2.485, 20.722], [-6.29, 6.559, 20.796], [-11.071, 5.191, 20.817], [-0.572, 3.867, 20.897], [-8.147, 3.84, 21.664], [-9.172, 7.906, 21.697], [-2.316, 1.017, 21.806], [-3.337, 5.257, 21.731]]}, "structure_relaxed_in_r2scan": {"lattice_angstrom": [[3.854, 5.45, 0.0], [-11.561, 5.45, 0.0], [0.913, -2.639, 37.294]], "species": ["Ni", "Ni", "Ni", "Ni", "Ni", "Ni", "Ni", "Ni", "Ti", "Ti", "Ti", "Ti", "P", "P", "Ni", "P", "Ni", "Ti", "Ti", "Ti", "Ga", "Ni", "Ti", "P", "Ni", "Ga", "Ga", "Ni", "Ni", "Ni", "Ni", "Ga", "Ga", "P", "P", "P", "P", "Ga", "Ga", "Ga", "Ga", "P", "P", "Ga", "Ga", "P", "P", "Ga", "P", "Ga", "P", "Ga", "P", "Ga", "P", "Ga", "P", "Ga", "P", "Ga", "P", "Ga", "P", "Ga", "P", "Ga", "P", "Ga", "P", "Ga", "P", "Ga", "P", "Ga", "P", "Ga", "P", "Ga", "P", "Ga", "P", "Ga", "P", "Ga", "P", "Ga", "P", "Ga", "P", "Ga", "P", "Ga", "P", "Ga", "P", "Ga", "P", "Ga", "P", "Ga", "P", "Ga", "P", "P", "P", "P", "Ga", "Ga", "P", "Ga", "Ga", "P", "Ga", "P", "Ga", "Ga", "Ga", "P", "P", "Ga", "Ga", "P", "Ga", "P", "P", "Ti", "P", "Ti", "Ga", "Ti", "Ti", "P", "P", "Ti", "Ti", "Ti", "Ti", "Ni", "Ni", "P", "Ni", "Ni", "Ni", "Ni", "Ni", "Ti", "Ti", "Ti", "Ti", "Ti", "Ti", "Ti", "Ti", "Ni", "Ni", "Ni", "Ni", "Ni", "Ni", "Ni", "Ni", "Ti", "Ti", "Ti", "Ti", "Ti", "Ti", "Ti", "Ti", "Ni", "Ni", "Ni", "Ni", "Ni", "Ni", "Ni", "Ni", "Ti", "Ti", "Ti", "Ti", "Ti", "Ti", "Ti", "Ti"], "cartesian_positions_angstrom": [[-11.432, 5.858, -15.314], [-0.89, 4.386, -15.131], [-5.753, 3.17, -15.074], [-4.756, 5.502, -15.008], [-6.743, 7.305, -15.053], [-5.673, 9.58, -14.642], [-0.023, 6.853, -14.559], [1.077, 2.697, -14.327], [-1.418, 1.709, -13.711], [-7.086, 5.236, -13.736], [-8.366, 9.766, -13.639], [-2.278, 6.507, -13.57], [-8.483, 7.387, -13.356], [-2.034, 4.096, -13.247], [-3.758, 8.426, -13.203], [-4.854, 6.39, -13.083], [-10.025, 5.868, -13.102], [0.351, 4.614, -12.924], [-4.408, 3.947, -12.927], [-6.303, 8.191, -12.373], [0.025, 7.018, -11.967], [2.076, 5.738, -11.467], [0.641, 1.954, -11.436], [-7.362, 10.276, -11.526], [-1.83, 2.949, -11.401], [-8.448, 4.423, -11.534], [-2.191, 8.355, -11.224], [-1.804, 5.451, -11.287], [-5.978, 5.297, -11.247], [-8.103, 6.728, -11.252], [-4.041, 6.813, -11.06], [0.144, 4.578, -10.201], [-3.805, 4.482, -10.19], [-6.002, 7.232, -10.045], [-1.572, 1.629, -9.698], [-2.353, 6.706, -9.581], [-9.441, 7.0, -9.5], [-7.506, 5.397, -9.364], [-11.354, 5.626, -9.314], [-5.812, 8.144, -7.817], [-1.909, 8.031, -7.672], [-3.883, 3.983, -7.825], [0.004, 4.175, -7.787], [-1.892, 2.755, -7.655], [1.921, 2.861, -7.601], [-7.666, 9.582, -7.592], [-7.682, 3.982, -7.594], [-7.698, 5.456, -5.751], [-5.774, 6.805, -5.837], [-3.878, 5.387, -5.866], [-1.946, 6.747, -5.733], [0.034, 0.058, -5.709], [-9.602, 6.844, -5.76], [0.014, 5.46, -5.801], [-1.911, 1.368, -5.761], [-5.781, 8.175, -3.854], [-7.708, 4.088, -3.854], [-5.781, 2.725, -3.854], [-3.854, 4.088, -3.854], [1.927, 2.725, -3.854], [-7.708, 9.538, -3.854], [-1.927, 2.725, -3.854], [0.0, 4.088, -3.854], [-7.708, 5.45, -1.927], [-5.781, 6.812, -1.927], [-3.854, 5.45, -1.927], [-1.927, 6.812, -1.927], [0.0, 0.0, -1.927], [-9.634, 6.812, -1.927], [0.0, 5.45, -1.927], [-1.927, 1.362, -1.927], [-5.781, 8.175, 0.0], [-7.708, 4.088, 0.0], [-1.927, 8.175, 0.0], [-3.854, 4.088, 0.0], [1.927, 2.725, 0.0], [-7.708, 9.538, 0.0], [-1.927, 2.725, 0.0], [0.0, 4.088, 0.0], [-7.708, 5.45, 1.927], [-5.781, 6.812, 1.927], [-3.854, 5.45, 1.927], [-1.927, 6.812, 1.927], [0.0, 0.0, 1.927], [-9.634, 6.812, 1.927], [0.0, 5.45, 1.927], [-1.927, 1.362, 1.927], [-5.781, 8.175, 3.854], [-7.708, 4.088, 3.854], [-5.781, 2.725, 3.854], [-3.854, 4.088, 3.854], [1.927, 2.725, 3.854], [-7.708, 9.538, 3.854], [-1.927, 2.725, 3.854], [0.0, 4.088, 3.854], [-7.702, 5.448, 5.792], [-5.772, 6.806, 5.756], [-3.846, 5.428, 5.771], [-1.929, 6.791, 5.775], [-0.021, 0.02, 5.759], [-9.637, 6.81, 5.762], [0.006, 5.438, 5.806], [-1.929, 1.383, 5.831], [-3.846, 4.017, 7.642], [-7.731, 9.56, 7.679], [-7.681, 4.074, 7.729], [-5.787, 8.22, 7.624], [-9.655, 8.216, 7.643], [-0.014, 4.123, 7.783], [-1.933, 8.091, 7.736], [-1.907, 2.684, 7.849], [-5.753, 6.797, 9.48], [-7.783, 10.949, 9.59], [-9.644, 6.763, 9.492], [-3.953, 5.273, 9.628], [-7.69, 5.443, 9.681], [0.033, 5.524, 9.734], [-2.002, 6.803, 9.778], [-1.931, 1.496, 9.95], [-5.168, 3.44, 10.95], [-5.444, 8.236, 11.246], [-7.465, 9.472, 11.48], [-9.738, 7.901, 11.472], [0.185, 4.095, 11.702], [-7.462, 4.331, 11.932], [-1.958, 2.778, 12.405], [-2.706, 5.055, 12.503], [-3.07, 7.379, 12.766], [-10.764, 5.92, 13.008], [2.354, 4.588, 13.07], [-8.042, 6.559, 13.035], [-4.358, 2.32, 12.993], [-5.536, 6.866, 13.235], [-4.986, 4.612, 13.598], [-0.464, 5.472, 13.662], [-6.081, 9.063, 13.83], [0.789, 2.704, 14.07], [-7.441, 4.13, 14.345], [-1.426, 1.347, 14.189], [-8.422, 8.356, 14.773], [-2.866, 5.294, 14.695], [-1.808, 7.779, 14.904], [-7.602, 10.576, 15.321], [-6.609, 6.541, 15.225], [-0.965, 3.73, 15.375], [-3.199, 2.714, 15.454], [-4.184, 7.248, 15.467], [-9.096, 5.888, 15.486], [1.47, 4.844, 15.699], [-6.051, 4.415, 16.345], [-6.898, 8.646, 16.695], [-0.412, 1.709, 16.57], [-1.256, 5.891, 16.53], [-3.708, 5.089, 16.968], [-4.602, 9.305, 16.944], [-9.435, 8.0, 16.832], [1.042, 6.498, 17.346], [-2.823, 7.568, 17.594], [-7.613, 6.244, 17.556], [2.982, 4.854, 17.78], [-1.9, 3.44, 17.711], [-4.295, 2.848, 18.163], [-5.196, 6.795, 18.107], [-10.012, 5.661, 18.143], [0.518, 4.061, 18.213], [-7.216, 4.201, 18.988], [-8.189, 8.185, 19.102], [-1.39, 1.427, 19.231], [-2.401, 5.484, 19.067], [-4.829, 4.846, 19.628], [-5.749, 8.937, 19.468], [0.956, 2.1, 19.72], [-0.03, 6.177, 19.692], [-3.939, 7.251, 20.132], [-8.71, 5.87, 20.196], [1.882, 4.495, 20.239], [-2.917, 3.173, 20.133], [-5.515, 2.464, 20.699], [-6.306, 6.554, 20.775], [-11.096, 5.169, 20.772], [-0.593, 3.888, 20.84], [-8.196, 3.826, 21.633], [-9.21, 7.906, 21.7], [-2.374, 1.012, 21.786], [-3.392, 5.265, 21.74]]}}], "notes_on_the_results": {"notes": ["in cells 1, 2, 3 and 4 the two interfaces together are rich in the semiconductor's anions, as the search could choose among a face's endings and add atoms; a real contact with fewer to draw on could have another barrier", "in all of its cells the two crystals have mixed, so the interface isn't abrupt: the barrier there is that of the mixed layer found, and not of the contact's own crystal and face, and the interface energy includes the heat of that reaction, as far as this thin cell and short search let it go", "the search could add or remove atoms at the chemical potentials given, as if from a reservoir, and the interface energy includes what that gained; had the two crystals been their only source, with pure elements left over, the same cells would give 0.35 J/m², or less if those elements reacted in turn"]}, "run_times": ["structure search with the learned potential PET-MAD, 7 runs (90 to 268 atoms): 541 to 1,150 s each on 16 vCPUs (AMD EPYC, Intel Xeon).", "r²SCAN relaxation in our DFT code, 2 runs (261 to 268 atoms): 397 to 494 s each on 60 vCPUs (AMD EPYC).", "r²SCAN single point in our DFT code (261 atoms): 788 s on 60 vCPUs (AMD EPYC).", "r²SCAN relaxation in our DFT code, 2 runs (90 to 185 atoms): 87 to 232 s each on 16 vCPUs (AMD EPYC, Intel Xeon).", "r²SCAN single point in our DFT code, 2 runs (90 to 185 atoms): 93 to 258 s each on 16 vCPUs (AMD EPYC).", "r²SCAN single point in our DFT code (268 atoms): 243 s on 60 vCPUs (AMD EPYC)."]}